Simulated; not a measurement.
{"formula": "BaMgAu4Zn2", "space_group": "R-3m", "property": "Bader charges", "method": {"name": "r²SCAN, with Bader's analysis of the density", "program": "our DFT code", "known_error": "In our tests on over 100 crystals, our DFT code's and VASP's mean charges of an element differed by 0.01 e in the median, and by about 0.3 e at most, in perchlorates, where our DFT code's match a calculation with all the electrons."}, "notes": ["A Bader charge is not an oxidation state: in a salt it's usually smaller, and in an alloy it also counts how the atoms share the space.", "Our own script averages the atoms' charges, and gives any maximum of the density on a bond between two like atoms of a non-metal or metalloid to those atoms.", "Electrons between the atoms, as in an electride, count as an atom's unless the density has a maximum there.", "The values leave out spin–orbit coupling."], "structure": {"cell": {"a": 4.498, "c": 28.829}, "sites": [["Ba", "3a", 0, 0, 0], ["Mg", "3b", 0, 0, 0.5], ["Au", "6c", 0, 0, 0.128], ["Au", "6c", 0, 0, 0.4075], ["Zn", "6c", 0, 0, 0.2321]], "relaxed_in": "r²SCAN", "starting_structure": "a calculated one from the Alexandria database"}, "values": {"mean_charges_e": {"Ba": 1.31, "Mg": 1.62, "Au": -0.97, "Zn": 0.46}, "mean_basin_volumes_Å3": {"Ba": 27.7, "Mg": 5.6, "Au": 26.6, "Zn": 14.4}}, "ground_state": {"method": "r²SCAN", "program": "our DFT code", "energy_above_hull_meV_per_atom": 110, "magnetic_order": "none"}, "run_times": {"this_property": ["Our DFT code, r²SCAN single point with Bader charges (8 atoms, 578 k-points): 42 s on 4 vCPUs (Intel Xeon)."]}}